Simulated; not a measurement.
{"formula": "Nd2O2(O2)", "space_group": "C2/m", "property": "Seebeck coefficient against doping and temperature", "of": {"carriers": "electrons"}, "method": {"name": "Boltzmann equation at a constant relaxation time, on HSE06's bands without spin–orbit coupling", "program": "Our DFT code and BoltzTraP2 26.3.1", "known_error": "In our only tests with gaps over 1 eV in r²SCAN, on three oxides and TiCoSb, whose gaps reach 2.2 eV, it fell short of all 14 measured coefficients, typically by a third. Those tests were with spin–orbit coupling. Our tests had bands that were fitted to HSE06's levels at fewer k-points."}, "notes": ["Each mass is that of one parabolic band with as many electrons and the same conductivity or Seebeck coefficient.", "The values without an axis are for grains of all orientations side by side. In so low a symmetry the axes are the conductivity's principal ones, which are found anew at each doping and temperature.", "While one sign of carrier conducts, the coefficient depends on how the relaxation time changes with energy, and not on its length. The second set of values has scattering in proportion to the density of states, which in doped crystals missed measurements by more, nearly always falling short, and sometimes had the wrong sign.", "The highest power factor is sought among the dopings of 10¹⁷ to 10²¹ per cm³ that give the coefficient the carriers' own sign, and leave the Fermi level within 0.5 eV of the gap.", "Doping only moves the Fermi level in the static crystal's bands, which is crude at 10²¹ per cm³. Phonon drag and polarons are left out, and whether the crystal can be so doped or so heated isn't calculated.", "The remaining notes are on the crystal's structure and ground state.", "Nd is calculated as trivalent, with its 4f electrons held in the core, so their moment and levels are left out. Its PAW file is pslibrary's, regenerated with an added f projector that was set by agreement with VASP.", "The gap in r²SCAN is usually too narrow, but the 4f levels that are left out, above all Pr's and Tb's, can really lie inside a wide gap, and make the real one narrower still."], "caution": "Some of these results are doubtful; see the notes after them.", "values": {"net_doping_per_cm3": [1e+18, 1e+19, 1e+20, 1e+21], "seebeck_coefficient_microvolt_per_K": {"300 K": [-538, -342, -159, -47], "600 K": [-633, -435, -243, -94], "900 K": [-694, -496, -301, -134]}, "seebeck_coefficient_with_scattering_by_density_of_states_microvolt_per_K": {"300 K": [-490, -294, -117, -11], "600 K": [-576, -378, -187, -32], "900 K": [-626, -428, -232, -60]}, "seebeck_coefficient_by_axis_microvolt_per_K": {"best conducting": {"300 K": [-537, -343, -161, -51], "600 K": [-638, -440, -248, -102], "900 K": [-702, -504, -310, -144]}, "second": {"300 K": [-540, -341, -158, -46], "600 K": [-631, -433, -241, -91], "900 K": [-689, -491, -296, -126]}, "third": {"300 K": [-536, -339, -155, -35], "600 K": [-623, -425, -232, -77], "900 K": [-680, -482, -287, -123]}}, "conductivity_over_relaxation_time_1e18_per_ohm_m_s": {"300 K": [0.034, 0.34, 3.3, 28], "600 K": [0.031, 0.31, 3.1, 26], "900 K": [0.028, 0.28, 2.7, 24]}, "conductivity_over_relaxation_time_by_axis_1e18_per_ohm_m_s": {"best conducting": {"300 K": [0.043, 0.43, 4.2, 38], "600 K": [0.041, 0.41, 4.0, 36], "900 K": [0.038, 0.38, 3.7, 33]}, "second": {"300 K": [0.043, 0.43, 4.2, 34], "600 K": [0.039, 0.39, 3.8, 32], "900 K": [0.035, 0.35, 3.4, 28]}, "third": {"300 K": [0.015, 0.15, 1.5, 11], "600 K": [0.014, 0.14, 1.3, 9.9], "900 K": [0.012, 0.12, 1.1, 8.8]}}, "fermi_level_above_the_conduction_band_bottom_eV": {"300 K": [-0.1, -0.04, 0.04, 0.23], "600 K": [-0.25, -0.13, 0.0, 0.21], "900 K": [-0.43, -0.25, -0.07, 0.17]}, "conductivity_mass_in_electron_masses": {"300 K": [0.84, 0.84, 0.86, 1.0], "600 K": [0.9, 0.9, 0.92, 1.1], "900 K": [1.0, 1.0, 1.0, 1.2]}, "seebeck_mass_in_electron_masses": {"300 K": [1.4, 1.4, 1.4, 1.6], "600 K": [1.5, 1.5, 1.5, 1.7], "900 K": [1.6, 1.6, 1.6, 1.7]}, "highest_power_factor_over_relaxation_time_1e10_W_per_m_K2_s": {"300 K": 8.4, "600 K": 24, "900 K": 43}, "doping_at_that_power_factor_per_cm3": {"300 K": 1e+20, "600 K": 5e+20, "900 K": 1e+21}, "seebeck_coefficient_at_that_power_factor_microvolt_per_K": {"300 K": -135, "600 K": -125, "900 K": -137}, "gap_of_these_bands_eV": 5.26}, "structure": {"cell": {"a": 6.719, "b": 4.035, "c": 6.518, "beta": 97.93}, "sites": [["Nd", "4i", 0.1984, 0, 0.2311], ["O", "4i", 0.1525, 0, 0.8583], ["O", "4i", 0.4226, 0, 0.5714]], "relaxed_in": "r²SCAN", "starting_structure": "a calculated one from the Materials Project"}, "ground_state": {"method": "r²SCAN", "program": "our DFT code", "energy_above_hull_meV_per_atom": 0, "magnetic_order_without_4f_moments": "none"}, "notes_on_the_results": {"notes": ["HSE06's levels were calculated at every k-point. A rough fit to them, from r²SCAN's bands, served only to choose the first of those k-points.", "The bands have a gap of 5.26 eV, against a gap of 4.04 eV in r²SCAN. The 4f electrons of Nd are held in the core. That leaves out their moments, which would scatter the carriers, and their levels, which may lie in the gap and trap them.", "Within 0.3 eV of their bottom, the conduction bands have minima at a point near k = (1, 0.33, −0.5) (2 valleys) and at a point near k = (0.17, 0, −0.35) (2 valleys, 0.29 eV higher). Here k is in the reciprocal axes of the conventional cell. Valleys with a barrier of under 15 meV between them count as one. Where two bands cross, the interpolation can make the crossing look like a valley.", "These bands leave out spin–orbit coupling, which our DFT code can't give with the PAW files that we made to hold 4f in the core. It would change the coefficient wherever it splits or moves a band's edge. In VASP's r²SCAN, the bands have a gap of 4.05 eV with it, and a gap of 4.06 eV without.", "The sums count the calculated bands' states within 1.2 eV of the band edges, with BoltzTraP2's limit on the Fermi function's argument (fd._FD_XMAX) set to 60. For the second set, our script finds the mean squared velocity at each energy in bins of 0.005 meV, on up to eight randomly shifted k-meshes.", "BoltzTraP2 interpolated the bands from 401 k-points that symmetry leaves distinct, and misses further points near the edges by about 1 meV. As a check, the sums were repeated with those further points in the interpolation, with other random shifts. That changes the given tables of Seebeck coefficients and conductivities by 1% or less, with a coefficient's size taken as at least 86 μV/K and at most 500."]}, "run_times": {"this_property": ["Our DFT code, r²SCAN single point with band energies, 5 runs (6 atoms, 108 k-points): from 5 s (bands at 21 k-points) to 10 s (bands at 303 k-points) on 4 vCPUs, summing to 35 s.", "Gaussian-process model of a hybrid's correction to the bands, 4 runs: 2 s each on 4 vCPUs (Intel Xeon), summing to 8 s.", "Our DFT code, HSE06 single point with band energies, 5 runs (6 atoms, 64 k-points, light settings): from 31 s (bands at 7 k-points) to 37 min (bands at 451 k-points) on 16 vCPUs, summing to 41 min.", "BoltzTraP2, band interpolation and Boltzmann transport, 2 runs (6 atoms, 6 bands): 21 s (401 irreducible k-points) and 24 s (441 irreducible k-points) on 4 vCPUs (AMD EPYC).", "BoltzTraP2, band interpolation and search for valleys (6 atoms, 6 bands, 401 irreducible k-points): 3 s on 4 vCPUs (AMD EPYC).", "Together these used 11 vCPU-hours."]}}